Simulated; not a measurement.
{"formula": "La2YS3", "space_group": "I4/mmm", "property": "relaxed structure and formation energy", "method": {"name": "r²SCAN", "program": "dft", "known_error": "On compounds other than oxides and halides in our tests, it missed measured formation enthalpies by 0.06 eV per atom and volumes by 1.6% on average. Its competing phases and elements may have used any of our builds. Put on one zero, their energies agreed within 0.13 meV per atom in nine of ten, but about one magnetic run in fifty ended in another state."}, "notes": ["A learned potential took the relaxation's first steps, and DFT finished it. No distortion of lower symmetry was looked for, except any that an order of spins or orbitals brings, so the crystal may be unstable against one.", "The hull is built from a list of measured and predicted phases of these elements, in the same method. Most of those were relaxed by a learned potential and then loosely by DFT, which in a few left the potential's cell as it was.", "In our tests the cohesive energies of 22 transition metals missed by 0.4 eV per atom on average, and a compound carries its elements' errors in proportion.", "The states at the Fermi level are averaged over about 0.1 eV.", "A label such as S1 counts that element's sites, in the structure's order.", "The formation energy is relative to double hcp La, hcp Y (ferromagnetic in r²SCAN, unlike the real metal; the moments lower that metal by about 40 meV per Y atom) and orthorhombic S₈."], "values": {"formation_energy_eV_per_atom": -2.351, "energy_above_hull_meV_per_atom": 30, "cohesive_energy_eV_per_atom": 5.83, "band_gap_eV": 0.0, "states_at_fermi_level_per_eV_per_atom": 0.54, "unenhanced_sommerfeld_coefficient_mJ_per_K2_per_mol_of_atoms": 1.27, "density_g_per_cm3": 5.32, "volume_Å3_per_atom": 24.1, "magnetic_order": "none", "dimensions_of_bonding": 3, "is_polar": false, "nearest_neighbours_Å": {"Y–S": 2.76, "La–S": 2.9}, "neighbours": {"La": "6 S (4 at 2.90, 1 at 2.91 and 1 at 2.96 Å) and 8 La (4 at 4.03 and 4 at 4.09 Å) [LaS₆ octahedron, angles 87 to 93°]", "Y": "6 S (2 at 2.76 and 4 at 2.89 Å) [YS₆ octahedron]", "S1": "4 Y at 2.89 Å and 2 La at 2.91 Å", "S2": "1 Y at 2.76 Å and 5 La (4 at 2.90 and 1 at 2.96 Å)"}, "lowest_mixture_of_other_formulas": [{"formula": "LaYS2", "space_group": "R-3m", "share_of_atoms": 0.667, "formation_energy_eV_per_atom": -2.354, "structure_is_by_analogy": true}, {"formula": "LaS", "space_group": "Fm-3m", "share_of_atoms": 0.333, "formation_energy_eV_per_atom": -2.435, "structure_is_from": "the Materials Project"}], "energy_above_that_mixture_meV_per_atom": 30}, "structure": {"cell": {"a": 4.091, "c": 17.279}, "sites": [["La", "4e", 0, 0, 0.3313], ["Y", "2a", 0, 0, 0], ["S", "2b", 0, 0, 0.5], ["S", "4e", 0, 0, 0.1598]], "relaxed_in": "r²SCAN", "before_relaxation": {"source": "a calculated one from the Alexandria database", "space_group": "I4/mmm", "cell": {"a": 4.088, "c": 17.281}, "sites": [["La", "4e", 0, 0, 0.3316], ["Y", "2a", 0, 0, 0], ["S", "2b", 0, 0, 0.5], ["S", "4e", 0, 0, 0.1604]]}}, "notes_on_the_results": {"notes": ["Through its 6 S, La shares edges with 8 La and 4 Y, and corners with 5 La (La–S–La 174 to 180°) and 1 Y. Through its 6 S, Y shares edges with 8 La and 4 Y, and corners with 2 La and 4 Y (Y–S–Y 180°).", "Another structure of this formula, one from OQMD in space group P-3m1, lies 27 meV per atom below the crystal. That structure has a formation energy of −2.378 eV per atom and 24.0 Å³ per atom, and is listed with 6 atoms in its primitive cell. On its own mesh of k-points, that structure's gap is zero in r²SCAN.", "No lower state came from starting with parallel or opposed spins."]}, "run_times": {"relaxation_and_ground_state": ["The learned potential PET-MAD, first guess at the structure, which DFT may not use (6 atoms): 12 s on 4 vCPUs (Intel Xeon).", "r²SCAN single point, 12 runs: from 5 s (6 atoms, 243 k-points, light settings) to 26 s (12 atoms, 128 k-points, spin-polarised, light settings) on 4 vCPUs, summing to 2.5 min.", "r²SCAN single point (12 atoms, 144 k-points, spin-polarised, light settings): 16 s on 16 vCPUs (AMD EPYC).", "r²SCAN relaxation (6 atoms, 243 k-points, 5 steps): 13 s on 4 vCPUs (AMD EPYC).", "r²SCAN single point with band energies (6 atoms, 400 k-points, bands at 157 k-points): 29 s on 4 vCPUs (Intel Xeon).", "Together these used 18 vCPU-minutes."]}}